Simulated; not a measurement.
{"formula": "Tl2US2F2", "space_group": "C2/m", "property": "refractive index and optical absorption", "method": {"name": "r²SCAN+rVV10 by independent particles, moved to HSE06's gap, without excitons, local fields, phonons or spin–orbit coupling", "program": "dft", "known_error": "In our test on PbTe, whose gap spin–orbit coupling nearly closes, this method falsely made it a solar cell of 28% efficiency."}, "notes": ["Spin–orbit coupling, which is left out, splits a partly filled f shell, and may change the gap and this spectrum markedly.", "The onsets share the error of HSE06's gap. We have no test on such magnets, and in our tests on four magnetic dioxides of actinides HSE06 missed the measured gap by 0.3 eV on average.", "The remaining notes are on the crystal's structure and ground state.", "A partly filled 5f shell has several states in r²SCAN, and a calculation can end in one that is up to 0.1 eV per atom above the lowest, with another gap and another ranking of the magnetic orders. An order of the 5f electrons can distort a crystal far more here than it really does: in our tests it strained a cubic one by 3.5%.", "The ground state's moments on uranium are the spins alone, without the orbital moments that spin–orbit coupling brings. The real moments on uranium, and their order, may be quite different, or they may vanish.", "r²SCAN puts the filled 5f levels of uranium too high and the empty ones too low, so the real gap may be much wider than r²SCAN's.", "With spin–orbit coupling a gap in r²SCAN+rVV10 is usually too narrow, so it needn't be nearer the real one than the gap without.", "r²SCAN+rVV10 can choose the wrong magnetic order, or give one to a crystal that really has none."], "caution": "Some of these results are doubtful; see the notes after them.", "structure": {"cell": {"a": 11.393, "b": 5.458, "c": 5.406, "beta": 92.76}, "sites": [["Tl", "4i", 0.3407, 0, 0.4304], ["U", "2a", 0, 0, 0], ["S", "2b", 0, 0.5, 0], ["S", "2c", 0, 0, 0.5], ["F", "4i", 0.1846, 0, 0.0135]], "relaxed_in": "r²SCAN+rVV10", "starting_structure": "a calculated one from the Alexandria database"}, "values": {"refractive_index_at_long_wavelengths": 2.48, "electronic_permittivity": 6.14, "refractive_index_at_589_nm": 2.81, "refractive_index_at_589_nm_by_polarisation": {"at 21° from a": 2.41, "at 18° from c": 2.91, "along b": 3.08}, "birefringence_at_long_wavelengths": 0.399, "birefringence_at_589_nm": 0.666, "abbe_number": null, "onset_of_direct_absorption_at_1_per_μm_eV": 1.84, "onset_above_band_gap_eV": 0.12, "onset_of_direct_absorption_at_10_per_μm_eV": 2.52, "direct_absorption_at_589_nm_per_μm": 4.4, "efficiency_of_an_ideal_solar_cell_0.5_μm_thick_by_direct_absorption_percent": 24.5}, "ground_state": {"method": "r²SCAN+rVV10", "program": "dft", "energy_above_hull_meV_per_atom": 110, "magnetic_order": "ferromagnetic", "kind_of_order_is_decided_in_this_method": false}, "notes_on_the_results": {"notes": ["Spin–orbit coupling takes much of r²SCAN+rVV10's gap, so this spectrum, which lacks it, may be far from the real one.", "Every transition is moved up by 1.09 eV, which makes the least direct gap 1.72 eV, as in HSE06. That is also its band gap.", "The transition across r²SCAN+rVV10's least direct gap, at Γ, is weak: its Kane energy 2|p|²/m is 0.24 eV, as a mean over polarisations. The first transition at that point whose mean Kane energy is 1 eV or more lies 1.54 eV higher.", "Some polarisation reaches 1 per μm at 1.82 eV, and at 2.23 eV all of them do, a spread of 0.41 eV. The first polarisation lies along b and the last at 17° from a, 90° apart.", "Up to 9 eV, the mean ε₂, smoothed by 0.1 eV, has peaks of 2.0 at 2.6 eV, 8.8 at 5.4 eV and 6.0 at 8.4 eV.", "Light of 589 nm lies above the direct gap, so the index there is the real part of a complex one, which we haven't tested and which can change fast with the wavelength. The mean index doesn't rise from 656 nm to 486, where it is 2.77 and 2.73, so it has no Abbe number.", "Sunlight (AM1.5G) offers 21.8 mA/cm² above the band gap of 1.72 eV, of which a film 500 nm thick on a mirror, with no reflection at its front, absorbs 18.7. With only the radiative loss of a perfect absorber with that gap, a film's efficiency would be 24.5%. That is as uncertain as the absorption near the edge.", "The shift exceeds the gap that it corrects, so the strength of the absorption near the edge is uncertain. Where that absorption is strong, the index is uncertain too, even at long wavelengths. In a magnet one shift for all transitions is crude, and those within an ion's own shell, which colour many such crystals, are missing. With Tl and uranium, spin–orbit coupling could lower the edge by anything from almost nothing to about 1.2 eV, and no value from this spectrum is corrected for that. If p, d or f levels of Tl and uranium form a band edge, spin–orbit coupling mixes them, which can brighten a weak or forbidden transition, though not one that parity forbids, and can shrink the spread between polarisations. r²SCAN+rVV10 misplaces the f levels of uranium, so the transitions from or to them are unreliable.", "The remaining notes are on the crystal's structure and ground state.", "The crystal's relaxation began in space group I4/mmm with 7 atoms in the primitive cell, and didn't keep that symmetry.", "The magnetic order is undecided, since an order that lay near or below parallel spins in rougher runs has no final run on this structure."]}, "run_times": {"this_property": ["HSE06 single point with band energies, with its SCF unconverged (7 atoms, 48 k-points, bands at 5 k-points, spin-polarised): 38 s on 16 vCPUs (Intel Xeon).", "HSE06 single point with band energies, 2 runs (7 atoms, 48 k-points, bands at 5 k-points, spin-polarised): 3.3 to 3.5 min each on 16 vCPUs (Intel Xeon).", "PBEsol+U single point, 2 runs (7 atoms, 18 k-points, spin-polarised): 7 to 49 s each on 4 vCPUs (Intel Xeon).", "PBEsol+U search for the lowest filling of the orbitals (7 atoms, 18 k-points, spin-polarised, light settings): 45 s on 4 vCPUs (Intel Xeon).", "r²SCAN+rVV10 single point with independent-particle optics, 2 runs (7 atoms, 245 k-points, spin-polarised): 54 s (1 k-point for the optics, 23 empty bands) and 3.3 min (44 empty bands, k·p interpolation between the k-points) on 16 vCPUs (Intel Xeon).", "Together these used 3.2 vCPU-hours."]}}